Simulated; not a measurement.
{"formula": "LaYS3", "space_group": "P2_1/m", "property": "relaxed structure and formation energy", "method": {"name": "r²SCAN", "program": "dft", "known_error": "On compounds other than oxides and halides in our tests, it missed measured formation enthalpies by 0.06 eV per atom and volumes by 1.6% on average. Its competing phases and elements may have used any of our builds. Put on one zero, their energies agreed within 0.13 meV per atom in nine of ten, but about one magnetic run in fifty ended in another state."}, "notes": ["A learned potential took the relaxation's first steps, and DFT finished it. No distortion of lower symmetry was looked for, except any that an order of spins or orbitals brings, so the crystal may be unstable against one.", "The hull is built from a list of measured and predicted phases of these elements, in the same method. Most of those were relaxed by a learned potential and then loosely by DFT, which in a few left the potential's cell as it was.", "In our tests the cohesive energies of 22 transition metals missed by 0.4 eV per atom on average, and a compound carries its elements' errors in proportion.", "A label such as La1 counts that element's sites, in the structure's order.", "The formation energy is relative to double hcp La, hcp Y (ferromagnetic in r²SCAN, unlike the real metal; the moments lower that metal by about 40 meV per Y atom) and orthorhombic S₈.", "The gap in r²SCAN is typically 20 to 30% too narrow, by our tests."], "values": {"formation_energy_eV_per_atom": -2.476, "energy_above_hull_meV_per_atom": 0, "cohesive_energy_eV_per_atom": 5.86, "band_gap_eV": 1.11, "gap_is_direct": true, "least_direct_gap_eV": 1.11, "density_g_per_cm3": 4.49, "volume_Å3_per_atom": 23.94, "magnetic_order": "none", "dimensions_of_bonding": 3, "is_polar": false, "nearest_neighbours_Å": {"Y–S": 2.64, "La–S": 2.87}, "neighbours": {"La1 and La2": "8 S at 2.87 to 3.37 Å", "La3": "8 S at 2.93 to 3.02 Å", "La4": "8 S (7 at 2.93 to 3.05 and 1 at 3.57 Å) [1 more S at 4.01 Å]", "Y1 and Y3": "6 S at 2.64 to 2.83 Å [YS₆ octahedron, angles 84 to 100°]", "Y2": "7 S at 2.73 to 2.96 Å", "Y4": "7 S at 2.74 to 2.97 Å", "S1 and S3": "2 Y at 2.64 to 2.68 Å and 2 La at 2.87 to 3.01 Å", "S2, S6, S9 and S10": "1 Y at 2.70 to 2.97 Å and 4 La at 2.91 to 3.10 Å", "S4 and S8": "4 Y at 2.74 to 2.96 Å and 1 La at 3.05 to 3.37 Å", "S5": "2 Y at 2.64 Å (99° apart) and 3 La (1 at 2.93, 1 at 3.18 and 1 at 3.57 Å)", "S7 and S11": "3 Y at 2.73 to 2.93 Å and 2 La at 2.97 to 3.01 Å", "S12": "2 Y at 2.83 Å and 3 La (1 at 2.98 and 2 at 3.07 Å)"}, "shortest_distances_of_other_pairs_Å": {"Y–Y": 3.75, "La–Y": 3.9}, "lowest_mixture_of_other_formulas": [{"formula": "LaY3S6", "space_group": "P2_1/m", "share_of_atoms": 0.667, "formation_energy_eV_per_atom": -2.453, "structure_is_from": "the Materials Project"}, {"formula": "La2S3", "space_group": "Pnma", "share_of_atoms": 0.333, "formation_energy_eV_per_atom": -2.517, "structure_is_from": "the Materials Project"}], "energy_above_that_mixture_meV_per_atom": -2}, "measured": ["The measured band gap is 2 eV, at an unstated temperature, taken here to be of the form with space group P2_1/m (quoted by Adjogri and Meyer, Materials, 2021).", "A measured gap includes the effects of vibrations and of spin–orbit coupling, which usually narrow it, and an optical one is lower again by the exciton's binding. Where the gap is indirect, a value that isn't said to be direct or indirect may be the lowest direct gap.", "Measured: band gap 2.0 eV (at an unstated temperature)."], "structure": {"cell": {"a": 11.136, "b": 4.028, "c": 21.773, "beta": 101.27}, "sites": [["La", "2e", 0.0912, 0.25, 0.364], ["La", "2e", 0.1998, 0.25, 0.0369], ["La", "2e", 0.309, 0.25, 0.2332], ["La", "2e", 0.698, 0.25, 0.2668], ["Y", "2e", 0.03, 0.25, 0.8502], ["Y", "2e", 0.1799, 0.25, 0.5462], ["Y", "2e", 0.4469, 0.25, 0.9165], ["Y", "2e", 0.523, 0.25, 0.5876], ["S", "2e", 0.0372, 0.25, 0.2297], ["S", "2e", 0.1249, 0.25, 0.663], ["S", "2e", 0.255, 0.25, 0.8233], ["S", "2e", 0.3636, 0.25, 0.4644], ["S", "2e", 0.453, 0.25, 0.134], ["S", "2e", 0.4935, 0.25, 0.7202], ["S", "2e", 0.6438, 0.25, 0.0137], ["S", "2e", 0.6575, 0.25, 0.4016], ["S", "2e", 0.7484, 0.25, 0.6732], ["S", "2e", 0.795, 0.25, 0.8649], ["S", "2e", 0.914, 0.25, 0.5363], ["S", "2e", 0.9423, 0.25, 0.0565]], "relaxed_in": "r²SCAN", "before_relaxation": {"source": "a calculated one from the Materials Project", "space_group": "P2_1/m", "cell": {"a": 11.134, "b": 4.026, "c": 21.76, "beta": 101.29}, "sites": [["La", "2e", 0.0915, 0.25, 0.364], ["La", "2e", 0.1999, 0.25, 0.0369], ["La", "2e", 0.3092, 0.25, 0.2332], ["La", "2e", 0.698, 0.25, 0.2664], ["Y", "2e", 0.0296, 0.25, 0.8504], ["Y", "2e", 0.1797, 0.25, 0.5464], ["Y", "2e", 0.4469, 0.25, 0.9165], ["Y", "2e", 0.5227, 0.25, 0.5876], ["S", "2e", 0.0377, 0.25, 0.2296], ["S", "2e", 0.1246, 0.25, 0.6633], ["S", "2e", 0.2546, 0.25, 0.8236], ["S", "2e", 0.3637, 0.25, 0.4645], ["S", "2e", 0.4534, 0.25, 0.1342], ["S", "2e", 0.4934, 0.25, 0.7205], ["S", "2e", 0.6439, 0.25, 0.0136], ["S", "2e", 0.6576, 0.25, 0.4013], ["S", "2e", 0.7481, 0.25, 0.6733], ["S", "2e", 0.7946, 0.25, 0.8651], ["S", "2e", 0.9138, 0.25, 0.5364], ["S", "2e", 0.9423, 0.25, 0.0563]]}}, "notes_on_the_results": {"notes": ["Through its 8 S, each La shares faces with 3 to 5 La and 0 to 1 Y, edges with 0 to 2 La and 4 to 6 Y, and corners with 3 to 6 La and 2 to 5 Y. Through its 6 to 7 S, each Y shares faces with 0 to 1 La and 0 to 1 Y, edges with 4 to 6 La and 2 to 4 Y, and corners with 1 to 6 La and 1 to 4 Y.", "Another structure of this formula, one built by analogy with a form of LaLuS₃, in space group Pnma, lies 15 meV per atom above the crystal.", "The relaxed crystal is itself among the listed phases, one from the Materials Project, and the Materials Project or the COD lists a sample in its space group.", "No moments survive from a start with parallel spins.", "The band gap is direct, at Γ."]}, "run_times": {"relaxation_and_ground_state": ["The learned potential PET-MAD, first guess at the structure, which DFT may not use (40 atoms): 13 s on 4 vCPUs (Intel Xeon).", "r²SCAN single point, 2 runs (40 atoms): 16 s (10 k-points, spin-polarised) and 20 s (48 k-points) on 16 vCPUs (AMD EPYC).", "r²SCAN relaxation (40 atoms, 10 k-points, 6 steps): 19 s on 16 vCPUs (AMD EPYC).", "r²SCAN single point with band energies, 2 runs (40 atoms, 10 k-points): 13 s (bands at 5 k-points) and 32 s (bands at 42 k-points) on 16 vCPUs (AMD EPYC).", "Together these used 28 vCPU-minutes."]}}